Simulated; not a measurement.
{"formula": "Ti2Ni2Zn3", "space_group": "R-3m", "property": "plasma frequency and Fermi velocity", "method": {"name": "r²SCAN", "program": "The DFT code and BoltzTraP2 26.3.1", "known_error": "In our tests on 28 metals, its plasma frequencies missed the measured ones by 13% in the median and were mostly too high, most of all in the magnets Fe and FeSn, at 1.7 and 2.6 times the measured."}, "notes": ["BoltzTraP2 interpolated the bands from 5538 irreducible k-points. The sums over the Fermi surface are at 300 K, without spin–orbit coupling. The plasma frequency is Drude's, unscreened. All electrons are taken to have one mean free path λ, which isn't calculated. Correlations that make electrons heavier are left out."], "structure": {"cell": {"a": 4.227, "c": 18.669}, "sites": [["Ti", "6c", 0, 0, 0.3951], ["Ni", "6c", 0, 0, 0.2632], ["Zn", "3a", 0, 0, 0], ["Zn", "6c", 0, 0, 0.1357]], "relaxed_in": "r²SCAN", "starting_structure": "a calculated one from the Alexandria database"}, "values": {"plasma_frequency_eV": 2.16, "rms_fermi_velocity_1e5_m_per_s": 2.79, "resistivity_times_mean_free_path_1e-16_ohm_m2": 31.6, "lowest_plasma_frequency_eV": 2.1, "highest_plasma_frequency_eV": 2.29, "resistivity_times_mean_free_path_along_best_axis_1e-16_ohm_m2": 28.2, "resistivity_times_mean_free_path_along_worst_axis_1e-16_ohm_m2": 33.6}, "ground_state": {"method": "r²SCAN", "program": "dft", "energy_above_hull_meV_per_atom": 54, "magnetic_order": "none"}, "notes_on_the_results": {"notes": ["The plasma frequency is 2.10 eV in the ab plane and 2.29 along c, with a root mean square of 2.16. On their own k-mesh, these sums have 0.32 states per eV and atom at the Fermi level.", "The resistivity times λ is 33.6 × 10⁻¹⁶ Ω m² in the ab plane and 28.2 along c, with a harmonic mean of 31.6."]}, "run_times": {"this_property": ["r²SCAN single point with band energies, 2 runs (7 atoms, 500 k-points): 15 s (bands at 98 k-points) and 18 s (bands at 264 k-points) on 4 vCPUs (AMD EPYC).", "r²SCAN single point with band energies, 9 runs (7 atoms, 500 k-points): from 8 s (bands at 320 k-points) to 18 s (bands at 1,846 k-points) on 16 vCPUs (AMD EPYC), summing to 1.9 min.", "BoltzTraP2, band interpolation and Boltzmann transport, 4 runs (7 atoms): from 4 s (3 bands, 98 irreducible k-points) to 19 s (4 bands, 1,794 irreducible k-points) on 4 vCPUs (AMD EPYC), summing to 31 s.", "BoltzTraP2, band interpolation and Boltzmann transport (7 atoms, 4 bands, 5,538 irreducible k-points): 2.6 min on 32 vCPUs (AMD EPYC).", "Together these used 2.0 vCPU-hours."]}}